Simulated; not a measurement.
{"step": "(MeCp)* → cyclo[C(CH2)CHCHCHCH]* + H*", "abbreviations": {"MeCp": "methylcyclopentadienyl, C6H7"}, "face": "ScSi(010)", "about": "Part of a network of reactions for the thermal atomic layer deposition of ScSi on itself. The slab was cut from the crystal at rev-vdW-DF2's lattice (a = 3.975, b = 9.870, c = 3.658 Å), and is 7.6 Å thick, with its lowest 50% of atoms held and Sc and Si outermost. In rev-vdW-DF2 it had the lowest surface energy of 26 endings of 9 low-index faces that aren't polar, each in its smallest cell, at chemical potentials midway between those of the film's equilibria with its two neighbouring solids. In rev-vdW-DF2's tests of this slab with Cl, CO and an adatom, a finer k-mesh than the energies' moved an energy of adsorption by up to 0.01 eV (0.6%), a wider cell (where the site was the same) by 0.007 eV (0.3%), and more held layers by 0.02 eV (1.1%), where the percentages are of those energies' mean size. Its low work function can bring the program's warning of density in the vacuum, but 7.5 Å more vacuum moved the energies of HN(CH₃)₂, CH₃ and Br by at most 0.001 eV (0.1% of their binding).", "method": "Plane-wave PAW DFT in our DFT code. rev-vdW-DF2 made the structures and vibrations, from starts that learned potentials proposed, and r²SCAN+rVV10, optB88-vdW and RPBE are single points on those structures. optB88-vdW is close kin to rev-vdW-DF2, so their agreement shows little, and RPBE has no dispersion, so it binds large fragments too weakly. A star marks what is adsorbed. Each fragment is alone in its cell on a clean face, where a film that grows is crowded and rough. Energies are electronic, with no zero-point energy unless they say so. The slab is Sc32Si32, with its lowest 32 atoms held, in a cell of 1.16 nm² by 25 Å, with a dipole correction. Its k-mesh is 2×2 shifted for structures and 3×3 for energies, which are extrapolated from a Gaussian smearing of 0.2 eV. Each energy had a search for lower electronic states. rev-vdW-DF2's also tested for a magnet, and the other methods have spin only where it found one. Wavenumbers are with the slab held still, so by the reduced mass the stretch of a bond to one of its atoms is too low, by up to about half where that atom is much the lighter. Reactants and products are each at their lowest found, and apart, from runs that aren't among those timed here. Atoms count as bonded within 1.22 times the sum of their covalent radii plus 0.1 Å, and hollows of different stacking aren't told apart.", "search": "The learned potential PET-MAD began 18 scans and 40 guesses with the bonds half made, and refined the lowest, which it also tried at 24 other places. Another learned potential climbed from 32 copies of the lowest tops. DFT tried 2 of the lowest paths, and a lower one may exist. Moves between sites and conformers are taken to be faster than the step. One calculator jumped between all these structures, which is the likely cause of any warning on its trajectory's energy.", "known_errors": ["Against 15 barriers of small molecules on Ru, Rh, Ir and NiAl, derived from measurements (three are those of functionals that match molecular beams, one of them RPBE), the mean absolute error was 0.41 eV (46% of the mean size) in rev-vdW-DF2, 0.50 (55%) in r²SCAN+rVV10, 0.35 (39%) in optB88-vdW and 0.16 (18%) in RPBE. On average rev-vdW-DF2 put the 7 from the gas 0.56 eV (77%) too low, the 5 splittings on the surface 0.29 eV (31%) too low and the 3 recombinations 0.28 eV (22%) too high. In rev-vdW-DF2, 29 differences between them of over 0.2 eV (0.87 on average) were 58% off, and 86% had the right sign. So rev-vdW-DF2 missed our pass mark (0.2 eV and 25%, with differences under 50% off and 85% right in sign). RPBE met it. Trends between faces are barely tested. No measured case had a halogen, a precursor or a large ligand, or was on Mo or a silicide.", "A random 162 steps were searched again on PET-MAD alone, about three times as hard and from another seed. In rev-vdW-DF2 its top was over 0.1 eV lower (about 14% of a typical barrier) in 24, and that much higher in 11. Only 10 of the lower ones were converged saddles that lead to the products, and those were at most 0.5 eV lower.", "As a test of the program alone, VASP made r²SCAN+rVV10 single points on the same structures for 1099 steps of smaller fragments without spin. Its barriers differed from our DFT code's by a mean 0.004 eV (0.6% of their mean size), and by at most 0.03."], "outcome": "The top is a saddle that was converged on DFT's forces, with a negative curvature along its mode. DFT relaxations from its two sides gave the structures before and after it. Those could stop at 0.05 eV/Å, so either may be a shelf and no true minimum.", "top_above_the_reactants_eV": {"rev-vdW-DF2": 0.96, "r²SCAN+rVV10": 1.04, "optB88-vdW": 0.99, "RPBE": 1.08, "range": "0.12 eV, 12% of their mean size (0.08 eV without RPBE)"}, "reaction_energy_eV": {"rev-vdW-DF2": 0.07, "r²SCAN+rVV10": 0.04, "optB88-vdW": -0.01, "RPBE": 0.07, "range": "0.08 eV, of values near zero (0.08 eV without RPBE)", "signs": "too near zero to tell"}, "rates": {"about": "By transition-state theory, at kT/h over the highest in free energy of the top and the two sides, with no tunnelling, diffusion or count of equivalent paths. Where two fragments meet, a constant is per site, and is to be multiplied by both coverages. The adsorbate's atoms vibrate harmonically on a rigid slab, with imaginary modes and those under 50 cm⁻¹ raised to that, which understates the entropy of what is loosely bound.", "°C": [200, 300, 400], "forward": {"rev-vdW-DF2_zero_point_change_to_the_top_eV": -0.2, "rev-vdW-DF2_prefactor_over_the_top_at_300_°C_per_s": "3.9e+12", "log10_rate_constant_per_s": {"rev-vdW-DF2": [4.3, 5.8, 6.9], "r²SCAN+rVV10": [3.5, 5.2, 6.3], "optB88-vdW": [4.0, 5.6, 6.7], "RPBE": [3.1, 4.8, 6.1], "range": [1.2, 1.0, 0.8], "range_without_RPBE": [0.8, 0.6, 0.6]}}, "backward": {"rev-vdW-DF2_zero_point_change_to_the_top_eV": 0.0, "rev-vdW-DF2_prefactor_over_the_top_at_300_°C_per_s": "4.9e+12", "log10_rate_constant_per_s": {"rev-vdW-DF2": [3.1, 4.8, 6.0], "r²SCAN+rVV10": [2.0, 3.9, 5.2], "optB88-vdW": [2.0, 3.9, 5.2], "RPBE": [1.9, 3.8, 5.1], "range": [1.2, 1.0, 0.9], "range_without_RPBE": [1.1, 0.9, 0.8]}}}, "in_rev-vdW-DF2": {"apart": {"(MeCp)*": "C to 1 Sc (×6)", "cyclo[C(CH2)CHCHCHCH]*": "C to 1 Sc (×6)", "H*": "H to 2 Sc"}, "along_the_path": {"before": {"eV_against_the_top_on_the_structures_mesh": -0.95, "parting_C1–H3_Å": 1.11, "bonded": "C to 1 Sc (×6)"}, "top": {"eV_against_the_top_on_the_structures_mesh": 0.0, "parting_C1–H3_Å": 1.69, "bonded": "C to 1 Sc (×6); H to 1 Sc"}, "after": {"eV_against_the_top_on_the_structures_mesh": -0.44, "parting_C1–H3_Å": 2.79, "bonded": "C to 1 Sc (×6); H to 2 Sc and 1 Si"}}, "at_the_top": {"bonds_to_the_slab_Å": {"C1–Sc(s)": [2.4], "H3–Sc(s)": [1.97], "C5–Sc(s)": [2.58], "C6–Sc(s)": [2.53], "C8–Sc(s)": [2.51], "C10–Sc(s)": [2.51], "C12–Sc(s)": [2.53]}, "own_bonds_Å": {"C1–C5": 1.47, "C5–C6": 1.43, "C6–C8": 1.41, "C8–C10": 1.42, "C5–C12": 1.44, "C10–C12": 1.42}, "bader_charge_e": -1.27, "bader_charges_e": {"C1": -0.25, "C5": -0.11, "C6": -0.16, "C8": -0.15, "C10": -0.16, "C12": -0.17}, "work_function_eV": {"clean": 2.93, "with_it": 3.28}, "d_band_centre_of_the_bonded_atoms_when_clean_eV": 1.38, "largest_move_of_a_slab_atom_Å": 0.36, "wavenumbers_cm-1": "975i 79 90 116 217 245 266 325 376 587 589 624 670 707 722 734 777 823 839 916 951 994 1012 1039 1056 1214 1233 1295 1321 1374 1400 1404 1451 2846 3010 3063 3121 3129 3143", "structure_Å": "C1 0.00 0.00 2.34; H2 0.84 -0.31 2.97; H3 0.82 -0.64 1.01; H4 -0.24 1.06 2.58; C5 -1.18 -0.87 2.44; C6 -2.55 -0.46 2.57; H7 -2.88 0.57 2.62; C8 -3.36 -1.62 2.70; H9 -4.44 -1.62 2.85; C10 -2.52 -2.76 2.62; H11 -2.83 -3.79 2.73; C12 -1.18 -2.30 2.45; H13 -0.29 -2.92 2.48; Sc(s) 0.01 0.93 0.13; Sc(s) -2.45 -1.68 0.36"}}, "run_times": ["a search for a fragment's poses with the learned potential PET-MAD (77 atoms): 907 s on 16 vCPUs (Intel Xeon).", "a search for a step's saddles with the learned potential PET-MAD (77 atoms): 933 s on 16 vCPUs (AMD EPYC).", "rev-vdW-DF2 search for a saddle and its ends in our DFT code, with the learned potential PET-MAD choosing the steps (77 atoms): 469 s on 16 vCPUs (AMD EPYC).", "rev-vdW-DF2 relaxation of a slab in our DFT code (64 atoms): 66 s on 16 vCPUs (Intel Xeon).", "rev-vdW-DF2 single point on a slab in our DFT code, with a search for lower electronic states, 3 runs (64 to 77 atoms): 26 to 242 s each on 16 vCPUs (AMD EPYC, Intel Xeon).", "r²SCAN+rVV10 single point on a slab in our DFT code, with a search for lower electronic states, 2 runs (64 to 77 atoms): 99 to 142 s each on 16 vCPUs (AMD EPYC).", "optB88-vdW single point on a slab in our DFT code, with a search for lower electronic states, 2 runs (64 to 77 atoms): 34 to 40 s each on 16 vCPUs (AMD EPYC).", "RPBE single point on a slab in our DFT code, with a search for lower electronic states, 2 runs (64 to 77 atoms): 48 to 94 s each on 16 vCPUs (Intel Xeon).", "searches for saddles and their ends with a learned potential, and not DFT (77 atoms): 31 s on one shared H100.", "rev-vdW-DF2 force constants of an adsorbate by finite differences in our DFT code, 3 runs (77 atoms): 370 to 1,150 s each on 16 vCPUs (AMD EPYC, Intel Xeon)."]}